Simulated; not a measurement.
{"formula": "Pb2CoWO6", "space_group": "C2/m", "property": "orbital make-up of the electronic states", "method": {"name": "r²SCAN+U (U = 2.3 eV on Co and 3 eV on W), with Löwdin's projections of the states", "program": "our DFT code", "known_error": "In our tests on eleven compounds of Cr to Ni, VASP's U, which acts on other orbitals than our DFT code's, gave the d states 1 to 9 points more of the valence edge, in one made the lowest empty state another band's, and moved the d states' centre up by up to 0.4 eV and the anion's p down by up to 0.6 in the five where those were compared, while another choice of orbitals often changes a share by 10 to 60% of itself."}, "notes": ["Our DFT code projects the states on free atoms' orbitals, made orthogonal by Löwdin's method, and our own script averages over energy, so counts and shares are approximate.", "A shell's centre is the mean energy of the middle 80% of its filled states, over all its element's atoms, and its marks are the means around their 10% and 90% points. Its count includes its share of the bonds, so a formally empty shell has one too.", "What a shell has below the lowest energy that is counted, as in the 2s bands of N, O and F, is left out, so its count can be short.", "Energies are from the valence-band top, and states are counted down to −12 eV, or −17 for Pb 6s. A shell may have gaps between its marks, so its centre is a mean and needn't be a level. Weight in a distant band can pull a mark far out, and the centre too.", "The U lowers the filled states of the shell that it acts on and raises the empty ones, so these figures depend on its size.", "The shares of the highest filled and the lowest empty state are means over any states that are degenerate with them. Those within 0.3 eV can differ, since a flatter band nearby can outweigh that state.", "The rest of the states lies in shells that aren't named, such as most elements' outer s, or in no orbital, as between the atoms. Most metals' empty p shells aren't projected on, so their neighbours' counts and shares take in part of that weight.", "These states are calculated without spin–orbit coupling, which would split Pb 6p and W 5d.", "The remaining notes are on the crystal's structure and ground state.", "In our tests on oxides, the gap in r²SCAN with a U missed measured ones by 0.5 eV on average, and was about as often too wide as too narrow.", "r²SCAN+U can choose the wrong magnetic order, or give one to a crystal that really has none."], "caution": "The crystal's structure or ground state is in some doubt; see the notes after the results.", "values": {"filled_shells": {"Pb 6s": {"electrons_per_atom": 1.9, "centre_eV": -5.84, "lower_mark_eV": -7.8, "upper_mark_eV": -1.0}, "Pb 6p": {"electrons_per_atom": 0.8, "centre_eV": -3.8, "lower_mark_eV": -5.8, "upper_mark_eV": -1.6}, "Co 3d": {"electrons_per_atom": 7.1, "centre_eV": -2.59, "lower_mark_eV": -5.4, "upper_mark_eV": -0.3}, "W 5d": {"electrons_per_atom": 3.0, "centre_eV": -4.81, "lower_mark_eV": -6.8, "upper_mark_eV": -2.2}, "O 2p": {"electrons_per_atom": 5.0, "centre_eV": -2.96, "lower_mark_eV": -5.9, "upper_mark_eV": -0.9}}, "shares_within_0.3_eV_of_the_valence_band_top_percent": {"Co 3d": 54, "O 2p": 39, "Pb 6s": 4, "W 5d": 1, "Pb 6p": 1, "the rest": 1}, "shares_within_0.3_eV_of_the_conduction_band_bottom_percent": {"W 5d": 51, "Co 3d": 23, "Pb 6p": 14, "O 2p": 11, "the rest": 2}, "shares_of_the_highest_filled_state_percent": {"Co 3d": 46, "O 2p": 45, "Pb 6s": 7, "Pb 6p": 1, "the rest": 1}, "shares_of_the_lowest_empty_state_percent": {"W 5d": 54, "Co 3d": 24, "Pb 6p": 14, "O 2p": 6, "the rest": 1}}, "structure": {"cell": {"a": 9.746, "b": 5.647, "c": 5.71, "beta": 125.49}, "sites": [["Pb", "4i", 0.25, 0, 0.7391], ["Co", "2a", 0, 0, 0], ["W", "2d", 0, 0.5, 0.5], ["O", "4i", 0.2623, 0, 0.2042], ["O", "8j", 0.034, 0.2596, 0.2976]], "relaxed_in": "r²SCAN+U (U = 2.3 eV on Co and 3 eV on W)", "starting_structure": "a calculated one from the Materials Project"}, "ground_state": {"method": "r²SCAN+U", "program": "our DFT code", "energy_above_hull_meV_per_atom": 19, "magnetic_order": "antiferromagnetic"}, "notes_on_the_results": {"notes": ["The remaining notes are on the crystal's structure and ground state.", "The electrons with a U may settle in several states, and this is the lowest that a search found in this cell."]}, "run_times": {"this_property": ["Our DFT code, r²SCAN+U single point with density of states (20 atoms, 75 k-points, 864-point k-mesh for the density of states, spin-polarised): 1.7 min on 16 vCPUs (AMD EPYC)."]}}